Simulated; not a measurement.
{"formula": "Bi12RuO20", "space_group": "I23", "property": "band gap under pressure", "method": {"name": "r²SCAN, from cells of slightly less and more volume with the shape and atoms relaxed, at 0 K", "program": "dft", "known_error": "In our tests of r²SCAN on nine mostly stiff crystals without moments, the gap's dE/d ln V was on average 1.0 eV from the measured one and its dE/dP 7 meV per GPa, though a soft crystal's error per GPa can be many times that."}, "notes": ["The slopes leave out spin–orbit coupling, which can change them.", "The remaining notes are on the crystal's structure and ground state.", "The gap in r²SCAN is typically 20 to 30% too narrow, by our tests.", "With spin–orbit coupling a gap in r²SCAN is usually too narrow, so it needn't be nearer the real one than the gap without."], "caution": "Some of these results are doubtful; see the notes after them.", "structure": {"cell": {"a": 10.234}, "sites": [["Bi", "24f", 0.0166, 0.176, 0.3199], ["Ru", "2a", 0, 0, 0], ["O", "8c", 0.192, 0.192, 0.192], ["O", "8c", 0.3938, 0.3938, 0.3938], ["O", "24f", 0.0117, 0.3663, 0.7458]], "relaxed_in": "r²SCAN", "starting_structure": "a calculated one from the Materials Project"}, "values": {"gap_slope_with_pressure_meV_per_GPa": 57.0, "gap_slope_with_log_volume_eV": -3.38, "least_direct_gap_slope_with_log_volume_eV": -3.84, "hydrostatic_bulk_modulus_GPa": 59.3}, "ground_state": {"method": "r²SCAN", "program": "dft", "energy_above_hull_meV_per_atom": 41, "band_gap_eV": 1.12, "band_gap_with_spin_orbit_eV": 0.86, "magnetic_order": "none"}, "notes_on_the_results": {"notes": ["With 2% less and more volume (steps of 0.02 in ln V), and the shape and atoms relaxed, the pressure changes by +1.25 and −1.12 GPa, which is a bulk modulus of 59.3 GPa.", "The r²SCAN gap changes by +68 meV when squeezed and by −67 meV when stretched, so dE/d ln V is −3.38 eV and dE/dP is 57.0 meV per GPa.", "The least direct gap changes by +78 meV when squeezed and by −76 meV when stretched, so its dE/d ln V is −3.84 eV and its dE/dP is 64.7 meV per GPa.", "Its elastic constants didn't settle whether the structure is mechanically stable, and these results are for it with its symmetry kept.", "The remaining notes are on the crystal's structure and ground state.", "One compound that might be among its lowest competing phases, Bi₁₅Ru₁₆O₅₅ (from the Materials Project, space group Cm, with 172 atoms in its primitive cell), went uncalculated, so the energy above the hull may be too low.", "The ground state's band edges weren't searched for again with spin–orbit coupling, so its gap with that may be too wide."]}, "run_times": {"this_property": ["r²SCAN relaxation in a fixed cell, 3 runs (33 atoms, 5×5×5 k-mesh): from 27 s (2 steps) to 71 s (6 steps) on 16 vCPUs (AMD EPYC), summing to 2.8 min.", "r²SCAN single point with band energies, 2 runs (33 atoms, 3×3×3 k-mesh): 37 s (bands at 9 k-points) and 39 s (bands at 8 k-points) on 4 vCPUs (AMD EPYC).", "r²SCAN single point with band energies (33 atoms, 3×3×3 k-mesh, bands at 9 k-points): 11 s on 16 vCPUs (AMD EPYC).", "Together these used 53 vCPU-minutes."]}}